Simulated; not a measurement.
{"formula": "Mg3Ag2Ga2", "space_group": "Immm", "property": "orbital make-up of the electronic states", "method": {"name": "r²SCAN, with Löwdin's projections of the states", "program": "our DFT code", "known_error": "In our tests on 61 crystals, our DFT code and VASP agreed within 0.05 eV on a centre and 1 point on a share nine times in ten, but another choice of orbitals often changes a share by 10 to 60% of itself, and typically moves a centre by 0.1 eV, or by 0.3 for an early metal's d and 0.7 for a metal's p."}, "notes": ["Our DFT code projects the states on free atoms' orbitals, made orthogonal by Löwdin's method, and our own script averages over energy, so counts and shares are approximate.", "A shell's centre is the mean energy of the middle 80% of its filled states, over all its element's atoms, and its marks are the means around their 10% and 90% points. Its count includes its share of the bonds, so a formally empty shell has one too.", "Energies are from the Fermi level, and states are counted down to −12 eV, or −17 for Ga 4s and Ga 4p. A shell may have gaps between its marks, so its centre is a mean and needn't be a level. Weight in a distant band can pull a mark far out, and the centre too.", "Densities of states are of both spins, and are converged to about 5%, except beside narrow peaks and in dips. Those at the Fermi level are averaged over about 0.1 eV, so beside a steep edge they take in its tail."], "caution": "Some of these results are doubtful; see the notes after them.", "structure": {"cell": {"a": 3.132, "b": 4.472, "c": 18.37}, "sites": [["Mg", "2a", 0, 0, 0], ["Mg", "4j", 0.5, 0, 0.2979], ["Ag", "4j", 0.5, 0, 0.1427], ["Ga", "4i", 0, 0, 0.4315]], "relaxed_in": "r²SCAN", "starting_structure": "a calculated one from the Alexandria database"}, "values": {"filled_shells": {"Ag 4d": {"electrons_per_atom": 9.8, "centre_eV": -5.58, "lower_mark_eV": -6.2, "upper_mark_eV": -4.7}, "Ga 4s": {"electrons_per_atom": 1.4, "centre_eV": -6.55, "lower_mark_eV": -9.6, "upper_mark_eV": -1.9}, "Ga 4p": {"electrons_per_atom": 2.9, "centre_eV": -3.35, "lower_mark_eV": -7.3, "upper_mark_eV": -0.6}}, "states_at_the_fermi_level_per_eV_per_atom": 0.28, "mean_states_per_eV_per_atom_in_ranges_from_the_fermi_level": {"−1.5 to 0 eV": 0.29, "−0.3 to 0 eV": 0.27, "0 to 0.3 eV": 0.3, "0 to 1.5 eV": 0.31}, "shares_at_the_fermi_level_percent": {"Ga 4p": 46, "Ga 4s": 6, "Ag 4d": 4, "the rest": 44}, "states_at_the_fermi_level_per_eV_per_atom_of_its_element": {"Ag 4d": 0.036, "Ga 4s": 0.063, "Ga 4p": 0.45}}, "ground_state": {"method": "r²SCAN", "program": "our DFT code", "energy_above_hull_meV_per_atom": 42, "magnetic_order": "none"}, "notes_on_the_results": {"notes": ["Within 1.5 eV of the Fermi level the density of states, per eV and atom and averaged over about 0.1 eV, is highest (0.36) at +0.85 eV. Within 1.5 eV of the Fermi level it is lowest (0.25) at −0.30 eV.", "The rest of the states lies in shells that aren't named, such as most elements' outer s, or in no orbital, as between the atoms. At the Fermi level it is so large that the named shells are a poor description. Most metals' empty p shells aren't projected on, so their neighbours' counts and shares take in part of that weight."]}, "run_times": {"this_property": ["Our DFT code, r²SCAN single point with density of states (7 atoms, 12×12×12 k-mesh, 21×21×21 k-mesh for the density of states): 51 s on 16 vCPUs (AMD EPYC)."]}}